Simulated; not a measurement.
{"formula": "C10H12N2O2S", "space_group": "P-1", "property": "effective masses", "method": {"name": "r²SCAN+rVV10 without spin–orbit coupling or phonons, as the bare bands' conductivity masses, averaged over each edge's carriers at 300 K", "program": "The DFT code and BoltzTraP2 26.3.1"}, "notes": ["A carrier's mass is the harmonic mean over directions.", "The distance to the next band is the least at one k-point, among the states within 0.1 eV of the edge.", "A density-of-states mass gives the effective density of states at 300 K, and can lie under the conductivity mass where a band isn't parabolic.", "Values are capped at 50 mₑ. A heavier mass is only rough, and the interpolation's noise can make it far too light.", "Coordinates of k are in the reciprocal axes of the conventional cell.", "The remaining notes are on the crystal's structure and ground state.", "In a crystal of molecules, the gap in r²SCAN+rVV10 was typically 35 to 45% narrower than by G₀W₀ in our tests."], "structure": {"cell": {"a": 5.62, "b": 10.112, "c": 10.141, "alpha": 109.39, "beta": 95.83, "gamma": 100.39}, "sites": [["C", "2i", 0.0195, 0.1983, 0.4748], ["C", "2i", 0.0619, 0.9467, 0.7749], ["C", "2i", 0.1216, 0.8458, 0.6596], ["C", "2i", 0.1154, 0.7578, 0.0765], ["C", "2i", 0.1421, 0.9981, 0.2456], ["C", "2i", 0.2225, 0.1418, 0.4943], ["C", "2i", 0.2846, 0.0418, 0.3794], ["C", "2i", 0.2935, 0.5073, 0.3432], ["C", "2i", 0.3433, 0.365, 0.2584], ["C", "2i", 0.403, 0.7186, 0.9063], ["H", "2i", 0.029, 0.7253, 0.4344], ["H", "2i", 0.1714, 0.9833, 0.8799], ["H", "2i", 0.1537, 0.5641, 0.9409], ["H", "2i", 0.1393, 0.488, 0.3971], ["H", "2i", 0.189, 0.2978, 0.175], ["H", "2i", 0.2808, 0.8025, 0.675], ["H", "2i", 0.245, 0.5649, 0.2742], ["H", "2i", 0.3285, 0.1748, 0.6], ["H", "2i", 0.3578, 0.9356, 0.086], ["H", "2i", 0.3876, 0.3036, 0.3242], ["H", "2i", 0.4426, -0.0032, 0.3916], ["H", "2i", 0.4532, 0.5749, 0.4229], ["O", "2i", 0.4476, 0.6047, 0.8086], ["O", "2i", 0.4915, 0.1567, 0.0676], ["N", "2i", 0.2144, 0.8989, 0.1285], ["N", "2i", 0.2156, 0.6738, 0.9698], ["S", "2i", 0.1225, 0.3221, 0.8679]], "relaxed_in": "r²SCAN+rVV10", "starting_structure": "a measured one from the Crystallography Open Database"}, "values": {"electron_mass_mₑ": 5.6, "electron_masses_by_direction_mₑ": {"at 4° from a": 2.2, "at 7° from b": 19, "at 3° from the normal to the ab plane": 36}, "electron_density_of_states_mass_mₑ": 6.5, "effective_density_of_conduction_states_at_300_K_per_cm3": 4.2e+20, "conduction_bottom_at": "zone-boundary point k = (0.5, 0, 0)", "distance_to_the_next_conduction_band_eV": 0.06, "hole_mass_mₑ": 14, "hole_masses_by_direction_mₑ": {"at 2° from [011]": 5.3, "at 7° from the normal to the bc plane": "over 50", "at 7° from [01−1]": "over 50"}, "hole_density_of_states_mass_mₑ": 12, "effective_density_of_valence_states_at_300_K_per_cm3": 1e+21, "valence_top_at": "Γ", "distance_to_the_next_valence_band_eV": 0.1}, "ground_state": {"method": "r²SCAN+rVV10", "program": "dft", "energy_above_hull_meV_per_atom": 174, "magnetic_order": "none"}, "notes_on_the_results": {"notes": ["Holes, whose edge lies at Γ: 5.34 mₑ at 2° from [011], 71 at 7° from the normal to the bc plane and 120 at 7° from [01−1], with a harmonic mean of 14.3. Their density-of-states mass, with all bands and valleys, is 11.8 mₑ. At the edge's own wavevector, the next band lies 0.27 eV lower. Among the states within 0.1 eV of the edge, that vertical distance falls to about 0.10 eV.", "The remaining notes are on the crystal's structure and ground state.", "Its volume ends 8% smaller than in the measured structure from which it began. The calculation leaves out thermal and zero-point expansion."], "on_the_method": {"known_error": "We have no test on crystals of molecules or on bands as narrow as its electrons' and holes', whose masses depend strongly on the functional, and whose real carriers often hop as small polarons."}}, "run_times": {"this_property": ["r²SCAN+rVV10 single point with band energies, 5 runs (54 atoms, 20 k-points): from 8 s (bands at 1 k-point) to 43 s (bands at 320 k-points) on 16 vCPUs (AMD EPYC), summing to 2.4 min.", "BoltzTraP2, band interpolation and Boltzmann transport (54 atoms, 7 bands, 322 irreducible k-points): 6 s on 4 vCPUs (AMD EPYC).", "Together these used 39 vCPU-minutes."]}}